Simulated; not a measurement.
{"formula": "CaBeTeO5", "space_group": "C2/c", "property": "band gap", "method": {"name": "HSE06, without phonons or spin–orbit coupling, but for the values that name the coupling", "program": "dft", "known_error": "In our tests on crystals other than halides to which it gave 4 to 6 eV, HSE06 missed 14 measured band gaps by 0.4 eV on average, nearly always too narrow, and 28 edges of absorption by as much, either way."}, "notes": ["The change that spin–orbit coupling makes to the gap is from HSE06 made self-consistent with it."], "structure": {"cell": {"a": 6.517, "b": 8.62, "c": 7.132, "beta": 115.02}, "sites": [["Ca", "4e", 0, 0.3439, 0.25], ["Be", "4e", 0, 0.691, 0.25], ["Te", "4a", 0, 0, 0], ["O", "4e", 0, 0.082, 0.25], ["O", "8f", 0.1013, 0.2021, 0.615], ["O", "8f", 0.1927, 0.4356, 0.9094]], "relaxed_in": "r²SCAN", "starting_structure": "a calculated one from the Alexandria database"}, "values": {"band_gap_eV": 4.58, "gap_type": "direct", "valence_top_at": "Γ", "conduction_bottom_at": "Γ", "least_direct_gap_eV": 4.58, "band_gap_with_spin_orbit_eV": 4.59, "least_direct_gap_with_spin_orbit_eV": 4.59}, "ground_state": {"method": "r²SCAN", "program": "dft", "energy_above_hull_meV_per_atom": 15, "band_gap_eV": 3.44, "band_gap_with_spin_orbit_eV": 3.45, "magnetic_order": "none"}, "run_times": {"this_property": ["HSE06 single point with band energies (16 atoms, 30 k-points, bands at 3 k-points): 23 s on 16 vCPUs (Intel Xeon).", "HSE06 single point (16 atoms, 3×3×3 k-mesh): 11 s on 16 vCPUs (Intel Xeon).", "HSE06+SOC single point (16 atoms, 3×3×3 k-mesh): 75 s on 16 vCPUs (Intel Xeon).", "Together these used 29 vCPU-minutes."]}}